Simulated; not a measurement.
{"formula": "SrCu(HF2)F4", "space_group": "P-1", "property": "electric field gradients and quadrupole couplings", "method": {"name": "r²SCAN", "program": "dft", "known_error": "In our tests on 74 crystals, 83 quadrupole couplings of various elements lay typically 10% from the measured ones, and within 25% four times in five, though small ones can be far off."}, "notes": ["The gradients are for atoms at rest. Vzz is the tensor's principal value of largest size. A coupling is the size of eQVzz/h, for the isotope's tabulated quadrupole moment Q (Stone, IAEA, INDC(NDS)-0833, 2021). A site's number counts its element's sites in the structure's order.", "Our tests had no ²H.", "The remaining notes are on the crystal's structure and ground state.", "In our tests on oxides and fluorides of Cu or Ag that is beyond divalent, the gap in r²SCAN was typically 45 to 65% narrower than HSE06's, which may itself be too wide."], "caution": "Some of these results are doubtful; see the notes after them.", "structure": {"cell": {"a": 4.344, "b": 4.887, "c": 5.69, "alpha": 96.74, "beta": 112.47, "gamma": 89.71}, "sites": [["Sr", "1a", 0, 0, 0], ["Cu", "1g", 0, 0.5, 0.5], ["H", "1e", 0.5, 0.5, 0], ["F", "2i", 0.1184, 0.6111, 0.2634], ["F", "2i", 0.1951, 0.1914, 0.4686], ["F", "2i", 0.4595, 0.7137, 0.9321]], "relaxed_in": "r²SCAN", "starting_structure": "a calculated one from the Alexandria database"}, "values": {"sites": {"Sr": {"Vzz_1e21_V_per_m2": 2.14, "asymmetry": 0.87, "isotope": "87Sr", "quadrupole_coupling_size_MHz": 15.8, "highest_NQR_line_MHz": 2.46}, "Cu": {"Vzz_1e21_V_per_m2": -24.3, "asymmetry": 0.04, "Vzz_axis": "at 90° to its shortest bond (to F)", "isotope": "63Cu", "quadrupole_coupling_size_MHz": 129, "highest_NQR_line_MHz": 64.6}, "H": {"Vzz_1e21_V_per_m2": 0.74, "asymmetry": 0.1, "isotope": "2H", "quadrupole_coupling_size_MHz": 0.051, "highest_NQR_line_MHz": 0.04}, "F1": {"Vzz_1e21_V_per_m2": 20.4, "asymmetry": 0.05}, "F2": {"Vzz_1e21_V_per_m2": 21.1, "asymmetry": 0.2}, "F3": {"Vzz_1e21_V_per_m2": 10.2, "asymmetry": 0.14}}}, "ground_state": {"method": "r²SCAN", "program": "dft", "energy_above_hull_meV_per_atom": 39, "magnetic_order": "none"}, "notes_on_the_results": {"notes": ["By Löwdin's projections, Cu's d orbitals hold 8.96 electrons, and dxy + dx²−y² − (dxz + dyz)/2 − dz² is −0.91, with z along the axis of Vzz. These counts move charge from anions to cations, so they compare only between sites with like neighbours, and to about 0.03 electron. A positive imbalance makes Vzz more positive, but uneven p orbitals, which aren't counted, often outweigh it.", "Where the asymmetry is near 1, Vzz's sign and axis say little."]}, "run_times": {"this_property": ["r²SCAN single point with electric field gradients (9 atoms, 336 k-points): 6 s on 16 vCPUs (Intel Xeon).", "r²SCAN single point (9 atoms, 336 k-points): 13 s on 16 vCPUs (Intel Xeon).", "Together these used 5.1 vCPU-minutes."]}}